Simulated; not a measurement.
{"formula": "C15H23AlSi", "space_group": "P-1", "property": "relaxed structure and formation energy", "method": {"name": "r²SCAN+rVV10", "program": "dft", "known_error": "On molecular and organic crystals with hydrogen in our tests, none with a Hubbard U, it put 14 formation energies 0.1 eV per atom below their measured enthalpies, and made volumes 5% too small, on average. Its competing phases and elements may have used any of our builds. Put on one zero, their energies agreed within 0.13 meV per atom in nine of ten, but about one magnetic run in fifty ended in another state."}, "notes": ["The hull is built from a list of measured and predicted phases of these elements, in the same method. Most of those were relaxed by a learned potential and then loosely by DFT, which in a few left the potential's cell as it was.", "The formation energy leaves out zero-point energy, which matters with so much hydrogen.", "The cohesive energy is relative to free atoms, and not to free molecules.", "An organic compound can lie far above the hull and still keep, since its bonds change only over high barriers.", "The groups are judged by their atoms' distances, and leave out bonds to metals.", "A label such as C1 counts that element's sites, in the structure's order.", "Our list of phases has no other structure of this formula, so none was compared.", "In a crystal of molecules, the gap in r²SCAN+rVV10 was typically 35 to 45% narrower than by G₀W₀ in our tests."], "structure": {"cell": {"a": 9.07, "b": 9.282, "c": 10.426, "alpha": 94.96, "beta": 101.47, "gamma": 118.96}, "sites": [["Al", "2i", 0.119, 0.0616, 0.1159], ["Si", "2i", 0.1273, 0.3795, 0.3378], ["C", "2i", 0.0562, 0.5776, 0.709], ["C", "2i", 0.0873, 0.2404, 0.4622], ["C", "2i", 0.1461, 0.2808, 0.1832], ["C", "2i", 0.1491, 0.1294, 0.9301], ["C", "2i", 0.1856, 0.3707, 0.0865], ["C", "2i", 0.2103, 0.3053, 0.9643], ["C", "2i", 0.2109, 0.0793, 0.8318], ["C", "2i", 0.2729, 0.9626, 0.3348], ["C", "2i", 0.2493, 0.8255, 0.1088], ["C", "2i", 0.2837, 0.9874, 0.1928], ["C", "2i", 0.3093, 0.4161, 0.8916], ["C", "2i", 0.3148, 0.1915, 0.7629], ["C", "2i", 0.3338, 0.5877, 0.4176], ["C", "2i", 0.36, 0.3592, 0.7907], ["C", "2i", 0.4689, 0.1288, 0.2003], ["H", "2i", 0.022, 0.4788, 0.7669], ["H", "2i", 0.0369, 0.8794, 0.5737], ["H", "2i", 0.0836, 0.5352, 0.6203], ["H", "2i", 0.0867, 0.3025, 0.5558], ["H", "2i", 0.1427, 0.863, 0.3358], ["H", "2i", 0.1217, 0.7172, 0.1041], ["H", "2i", 0.1777, 0.6887, 0.7701], ["H", "2i", 0.191, 0.2107, 0.4871], ["H", "2i", 0.1739, 0.9481, 0.8067], ["H", "2i", 0.2111, 0.4998, 0.096], ["H", "2i", 0.3046, 0.0782, 0.4003], ["H", "2i", 0.2536, 0.8362, 0.0057], ["H", "2i", 0.3181, 0.6548, 0.5005], ["H", "2i", 0.3676, 0.9271, 0.3806], ["H", "2i", 0.352, 0.5487, 0.9179], ["H", "2i", 0.3504, 0.7965, 0.1522], ["H", "2i", 0.3576, 0.1473, 0.6863], ["H", "2i", 0.3652, 0.6678, 0.3445], ["H", "2i", 0.4387, 0.4468, 0.736], ["H", "2i", 0.4466, 0.5742, 0.4568], ["H", "2i", 0.4342, 0.9019, 0.7494], ["H", "2i", 0.5022, 0.2502, 0.2576], ["H", "2i", 0.4867, 0.1454, 0.1007]], "relaxed_in": "r²SCAN+rVV10", "before_relaxation": {"source": "a measured one from the Crystallography Open Database", "space_group": "P-1", "cell": {"a": 9.179, "b": 9.384, "c": 10.81, "alpha": 95.77, "beta": 99.95, "gamma": 118.91}, "sites": [["Al", "2i", 0.116, 0.0584, 0.1114], ["Si", "2i", 0.1213, 0.3685, 0.3346], ["C", "2i", 0.0552, 0.5845, 0.7023], ["C", "2i", 0.0829, 0.2314, 0.4532], ["C", "2i", 0.1382, 0.2725, 0.1821], ["C", "2i", 0.1487, 0.1331, 0.9347], ["C", "2i", 0.1772, 0.3647, 0.0915], ["C", "2i", 0.2052, 0.3059, 0.9709], ["C", "2i", 0.2098, 0.0885, 0.8357], ["C", "2i", 0.2411, 0.9378, 0.3132], ["C", "2i", 0.2559, 0.8338, 0.0986], ["C", "2i", 0.2732, 0.9828, 0.1847], ["C", "2i", 0.3011, 0.4191, 0.902], ["C", "2i", 0.3094, 0.203, 0.7694], ["C", "2i", 0.3265, 0.5695, 0.4092], ["C", "2i", 0.3516, 0.3672, 0.8012], ["C", "2i", 0.4569, 0.1287, 0.208], ["H", "2i", 0.0281, 0.5053, 0.7568], ["H", "2i", 0.0302, 0.8653, 0.5771], ["H", "2i", 0.0673, 0.539, 0.6238], ["H", "2i", 0.0924, 0.2914, 0.5344], ["H", "2i", 0.1247, 0.8482, 0.2996], ["H", "2i", 0.1426, 0.7393, 0.0862], ["H", "2i", 0.1611, 0.6852, 0.7454], ["H", "2i", 0.1669, 0.1976, 0.4636], ["H", "2i", 0.1817, 0.9749, 0.813], ["H", "2i", 0.187, 0.472, 0.1061], ["H", "2i", 0.2593, 0.0331, 0.3706], ["H", "2i", 0.2741, 0.8597, 0.017], ["H", "2i", 0.315, 0.623, 0.4843], ["H", "2i", 0.319, 0.9036, 0.35], ["H", "2i", 0.3326, 0.5336, 0.9245], ["H", "2i", 0.3399, 0.8084, 0.1385], ["H", "2i", 0.3485, 0.1683, 0.7021], ["H", "2i", 0.3513, 0.6408, 0.3486], ["H", "2i", 0.4161, 0.4457, 0.7533], ["H", "2i", 0.4186, 0.548, 0.433], ["H", "2i", 0.4634, 0.9031, 0.7547], ["H", "2i", 0.4718, 0.2222, 0.2656], ["H", "2i", 0.4776, 0.1587, 0.1278]]}}, "values": {"formation_energy_eV_per_atom": -0.091, "energy_above_hull_meV_per_atom": 120, "cohesive_energy_eV_per_atom": 4.54, "band_gap_eV": 2.63, "gap_is_direct": false, "least_direct_gap_eV": 2.69, "density_g_per_cm3": 1.17, "volume_Å3_per_atom": 9.19, "magnetic_order": "none", "covalent_groups_of_non_metals_per_formula_unit": {"C11H14Si": 1, "C4H9": 1}, "dimensions_of_bonding": 0, "is_polar": false, "nearest_neighbours_Å": {"C–H": 1.08, "C–C": 1.36, "Si–C": 1.86, "Al–C": 1.97}, "neighbours": {"Al": "4 C (1 at 1.97, 1 at 1.99 and 2 at 2.12 Å) and 1 Al at 2.62 Å [AlC₄, with angles of 90 to 124°; 2 more C at 2.69 to 2.76 Å]", "Si": "4 C (1 at 1.86, 1 at 1.87 and 2 at 1.88 Å) [SiC₄ tetrahedron]", "C1, C2 and C13": "3 H at 1.09 Å and 1 Si at 1.87 to 1.88 Å", "C3": "1 C at 1.36 Å, 1 Si at 1.86 Å and 1 Al at 1.97 Å", "C4": "2 C at 1.41 and 1.43 Å (117° apart) and 2 Al at 2.12 Å", "C5, C7, C11, C12 and C14": "1 H at 1.08 to 1.10 Å and 2 C at 1.36 to 1.47 Å (C–C–C 120 to 122°)", "C6": "3 C (1 at 1.40, 1 at 1.43 and 1 at 1.47 Å)", "C8, C9 and C15": "3 H at 1.09 to 1.10 Å and 1 C at 1.53 Å", "C10": "3 C at 1.53 Å and 1 Al at 1.99 Å", "H1, H2, H3, H4, H5, H6, H7, H8, H9, H10, H11, H12, H13, H14, H15, H16, H17, H18, H19, H20, H21, H22 and H23": "1 C at 1.08 to 1.10 Å"}, "shortest_distances_of_other_pairs_Å": {"Al–Si": 3.55}, "lowest_mixture_of_other_formulas": [{"formula": "CH4", "space_group": "I-43m", "share_of_atoms": 0.719, "formation_energy_eV_per_atom": -0.258, "structure_is_from": "the Materials Project"}, {"formula": "C", "share_of_atoms": 0.188}, {"formula": "SiC", "space_group": "P6_3mc", "share_of_atoms": 0.05, "formation_energy_eV_per_atom": -0.324, "structure_is_from": "the Materials Project"}, {"formula": "Al4C3", "space_group": "R-3m", "share_of_atoms": 0.044, "formation_energy_eV_per_atom": -0.225, "structure_is_from": "the Materials Project"}], "energy_above_that_mixture_meV_per_atom": 120}, "measured": ["Measured at 153 K: a = 9.179 Å, b = 9.384 Å, c = 10.810 Å, α = 95.77°, β = 99.95° and γ = 118.91° (Uhl et al., Organometallics, 2010; COD 4067644). The relaxed volume is 6.2% smaller. In the measured cell, the relaxed fractional coordinates put the farthest atom 0.46 Å from its measured place."], "notes_on_the_results": {"notes": ["DFT reaches this structure both by itself and after a learned potential has taken the relaxation's first steps. No distortion of lower symmetry was looked for, except any that an order of spins or orbitals brings, so the crystal may be unstable against one.", "Its volume ends 6% smaller than in the measured structure from which it began. The calculation leaves out thermal and zero-point expansion.", "Through its 4 C, Al shares an edge with 1 Al, and a corner with 1 Si. Through its 4 C, Si shares a corner with 1 Al.", "The strongest bonds, judged by their lengths, form separate Al₂Si₂C₃₀H₄₆ groups, and the shortest contact between those is H–H at 2.19 Å. Between atoms other than H it is C–C at 3.25 Å.", "The formation energy is relative to fcc Al, diamond Si, graphite and H₂ molecules.", "No moments survive from a start with parallel spins.", "The band gap is indirect, from the zone-boundary point k = (0, 0, 0.5) to the zone-boundary point k = (0.5, 0, −0.5). The least direct gap lies at a point near k = (0.29, 0.16, 0.31). Here k is in the reciprocal axes of the conventional cell."]}, "run_times": {"relaxation_and_ground_state": ["The learned potential PET-MAD, first guess at the structure, which DFT may not use (80 atoms): 2.0 min on 4 vCPUs (AMD EPYC).", "r²SCAN+rVV10 single point, 2 runs (80 atoms, spin-polarised): 19 s (12 k-points) and 20 s (18 k-points) on 16 vCPUs.", "r²SCAN+rVV10 relaxation, 5 runs (80 atoms): from 14 s (18 k-points, 2 steps) to 1.8 min (12 k-points, 15 steps) on 16 vCPUs, summing to 3.5 min.", "r²SCAN+rVV10 single point with band energies, 3 runs (80 atoms, 18 k-points): from 16 s (bands at 30 k-points) to 23 s (bands at 59 k-points) on 16 vCPUs (AMD EPYC), summing to 59 s.", "Together these used 91 vCPU-minutes."]}}